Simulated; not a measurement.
{"formula": "RuS2", "space_group": "Pa-3", "property": "an insulator's quasiparticle gap, as photoemission measures it", "method": {"name": "G₀W₀, starting from the crystal as relaxed in r²SCAN", "program": "dft", "settings": {"start": "r²SCAN"}, "as_run": ["G₀W₀ from r²SCAN, by the DFT code, on the structure that r²SCAN relaxed in the DFT code, with the screening's full dependence on frequency and without spin–orbit coupling or phonons."], "by_quantity": ["band gap, least direct gap: G₀W₀ from r²SCAN"], "in_general": "One step of many-body perturbation theory corrects a starting functional's band edges for screened exchange and correlation. Excitons, phonons and spin–orbit coupling, which usually lower absorption edges, are left out. Started from r²SCAN it averaged 0.1 eV above 24 simple solids' measured gaps, and started from HSE06 0.3, scattering by 0.2. Those tests extrapolated the basis, where this calculation takes the DFT code's correction for it, and their errors needn't hold where compact d or f levels form a band edge. The DFT code calculates the quasiparticle levels. Our own scripts extrapolate them in k-points, apply the DFT code's correction for the incomplete basis, interpolate the corrections onto the crystal's denser bands, and for heavy atoms may estimate spin–orbit coupling from its effect in r²SCAN."}, "notes": ["G₀W₀ from r²SCAN, by the DFT code, on the structure that r²SCAN relaxed in the DFT code, with the screening's full dependence on frequency and without spin–orbit coupling or phonons."], "caution": "Some of these results are doubtful; see the notes after them.", "values": {"band_gap_by_G₀W₀_from_r²SCAN_in_eV": 1.21, "least_direct_gap_by_G₀W₀_from_r²SCAN_in_eV": 1.45, "excess_of_the_least_direct_gap_over_the_band_gap_by_G₀W₀_from_r²SCAN_in_eV": 0.24}, "structure": {"cell": {"a": 5.632}, "sites": [["Ru", "4a", 0, 0, 0], ["S", "8c", 0.3878, 0.3878, 0.3878]], "relaxed_in": "r²SCAN", "starting_structure": "a measured one from the Crystallography Open Database"}, "notes_on_the_results": {"notes": ["Band gap by G₀W₀: 1.21 eV, indirect, from a point near k = (0.45, 0, 0) to Γ. The least direct gap is 1.45 eV, at Γ. Here k is in the reciprocal axes of the conventional cell.", "In r²SCAN, G₀W₀'s two edge states lie 0.87 eV apart. With bare exact exchange in place of r²SCAN's exchange and correlation they would lie 7.1 eV apart, so screening takes back 5.9 eV. The quasiparticles' weights Z are 0.74 at the top and 0.79 at the bottom.", "Convergence: 54 k-points, with the screening and the empty bands cut off at 100 eV, give an unconverged 0.80 eV between the final edge states. Extrapolating the mesh, from 32 and 54 points, changes that by +0.03 eV. The DFT code's own correction for the incomplete basis, taken from two further runs on that finer mesh, one without it and one with it and with the program's own choice of bands and screening cutoff, changes those states' separation by +0.38 eV. An edge lies between the mesh's points, where the correction is interpolated. The numerical error is about ±0.25 eV, mostly from the basis. That error's share from the basis isn't measured for this crystal, but is taken as 40% of the correction, and at least 0.25 eV.", "The compact d levels of Ru converge very slowly with the basis in GW, so where they form a band edge, the gap rests on the DFT code's correction for that basis, and may be off by a few tenths of an eV. But its accuracy isn't established for Ru, where the error may be larger. Spin–orbit coupling changes r²SCAN's gap by under 0.02 eV."], "on_the_method": {"caveats": ["The compact d levels of Ru converge very slowly with the basis in GW, so where they form a band edge, the gap rests on the DFT code's correction for that basis, and may be off by a few tenths of an eV. But its accuracy isn't established for Ru, where the error may be larger.", "An edge lies between the mesh's points, where the correction is interpolated. The numerical error is about ±0.25 eV, mostly from the basis. That error's share from the basis isn't measured for this crystal, but is taken as 40% of the correction, and at least 0.25 eV."], "uncertainty_of_the_calculation": {"band gap": "0.25 eV"}}}, "run_times": {"this_calculation": ["G₀W₀@r²SCAN quasiparticle energies with their ground state, 2 runs (12 atoms, 462 bands, 100 eV screening cutoff): 1.9 min (32 k-points) and 3.0 min (54 k-points) on 4 vCPUs (AMD EPYC).", "G₀W₀@r²SCAN quasiparticle energies without the basis correction, with their ground state (12 atoms, 54 k-points, 462 bands, 100 eV screening cutoff): 26 s on 4 vCPUs (Intel Xeon).", "G₀W₀@r²SCAN quasiparticle energies with the basis correction, with their ground state (12 atoms, 54 k-points, 297 bands, 100 eV screening cutoff): 26 s on 4 vCPUs (Intel Xeon).", "r²SCAN single point with band energies, 2 runs (12 atoms, 128 k-points): 3 s (bands at 8 k-points) and 3 s (bands at 2 k-points) on 4 vCPUs (AMD EPYC).", "r²SCAN+SOC single point with band energies (12 atoms, 5×5×5 k-mesh, with a search for the band edges over many further k-points): 61 s on 16 vCPUs (AMD EPYC).", "Together these used 40 vCPU-minutes."]}}